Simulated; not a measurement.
{"formula": "Mg5Si2O8F2", "space_group": "P2_1/c", "property": "Bader charges", "method": {"name": "r²SCAN, with Bader's analysis of the density", "program": "our DFT code", "known_error": "In our tests on over 100 crystals, our DFT code's and VASP's mean charges of an element differed by 0.01 e in the median, and by about 0.3 e at most, in perchlorates, where our DFT code's match a calculation with all the electrons."}, "notes": ["A Bader charge is not an oxidation state: in a salt it's usually smaller, and in an alloy it also counts how the atoms share the space.", "Our own script averages the atoms' charges, and gives any maximum of the density on a bond between two like atoms of a non-metal or metalloid to those atoms.", "The remaining notes are on the crystal's structure and ground state.", "The gap in r²SCAN is typically 20 to 30% too narrow, by our tests."], "values": {"mean_charges_e": {"Mg": 1.77, "Si": 3.3, "O": -1.7, "F": -0.91}, "mean_basin_volumes_Å3": {"Mg": 4.7, "Si": 2.8, "O": 15.0, "F": 14.2}}, "structure": {"cell": {"a": 7.784, "b": 4.726, "c": 10.232, "beta": 109.22}, "sites": [["Mg", "2a", 0, 0, 0], ["Mg", "4e", 0.1983, 0.0077, 0.3282], ["Mg", "4e", 0.4202, 0.0077, 0.1128], ["Si", "4e", 0.2041, 0.5768, 0.1443], ["O", "4e", 0.026, 0.725, 0.1678], ["O", "4e", 0.2066, 0.2353, 0.1453], ["O", "4e", 0.2079, 0.7218, 0.9991], ["O", "4e", 0.3762, 0.731, 0.2604], ["F", "4e", 0.3944, 0.2235, 0.9399]], "relaxed_in": "r²SCAN", "starting_structure": "a measured one from the Crystallography Open Database"}, "ground_state": {"method": "r²SCAN", "program": "our DFT code", "energy_above_hull_meV_per_atom": 0, "magnetic_order": "none"}, "run_times": {"this_property": ["Our DFT code, r²SCAN single point with Bader charges (34 atoms, 120 k-points): 17 s on 16 vCPUs (AMD EPYC)."]}}